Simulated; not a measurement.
{"formula": "K2O2", "space_group": "Cmce", "property": "relaxed structure and ground state", "method": {"name": "r²SCANh", "program": "dft", "in_general": "The crystal is relaxed with density functional theory in a plane-wave PAW code, using r²SCANh, a hybrid of r²SCAN with a tenth of exact exchange, with spin. DFT starts from a learned potential's guess (PET-MAD or PET-OMat) where that lies near the starting structure, and from the starting structure too where the guess goes far. A few collinear magnetic orders are tried wherever a moment survives, and the relaxation keeps the starting symmetry unless such an order lowers it. All this is at 0 K, for perfectly ordered crystals, without zero-point energy, spin–orbit coupling, a Hubbard U or long-range dispersion forces. Here r²SCAN relaxes each crystal first and searches its magnetic orders. r²SCANh then relaxes it again on a coarser k-mesh, and its energy is corrected to the usual mesh by the change that r²SCAN shows between the two. That leaves an error of about 2 meV per atom in an insulator, and up to 20 in a metal. Where both functionals give a crystal no moments and a gap of over 0.15 eV, and r²SCAN shows that the coarser mesh displaces its structure, that is corrected in the same way."}, "notes": ["Its formula, as written here, counts as 2 formula units."], "structure": {"cell": {"a": 6.67, "b": 6.95, "c": 6.444}, "sites": [["K", "8e", 0.25, 0.1593, 0.25], ["O", "8f", 0, 0.0868, 0.5682]], "relaxed_in": "r²SCANh", "starting_structure": "a measured one from the Crystallography Open Database", "before_relaxation": {"space_group": "Cmce", "cell": {"a": 6.736, "b": 7.001, "c": 6.479}, "sites": [["K", "8e", 0.25, 0.16, 0.25], ["O", "8f", 0, 0.088, 0.566]]}}, "values": {"volume_Å3_per_atom": 18.67, "density_g_per_cm3": 2.45, "formation_energy_eV_per_atom": -1.16, "band_gap_eV": 3.8, "least_direct_gap_eV": 3.89, "magnetic_order": "none"}, "measured": ["Measured at an unlisted temperature: a = 6.736 Å, b = 7.001 Å and c = 6.479 Å (Wyckoff, Crystal Structures, volume 1, 1963; COD 9008989). The relaxed volume is 2.2% smaller. In the measured cell, the relaxed fractional coordinates put every atom within 0.02 Å of its measured place."], "notes_on_the_results": {"notes": ["Relaxed K₂O₂ (its formula unit is taken as KO): space group Cmce, 8 atoms in the primitive cell, 18.67 Å³ per atom, 2.45 g/cm³", "Neighbours: K has 6 O (2 at 2.66, 2 at 2.69 and 2 at 2.70 Å). O has 1 O at 1.49 Å and 6 K (2 at 2.66, 2 at 2.69 and 2 at 2.70 Å). The shortest K–K distance is 3.34 Å.", "Formation energy: −1.160 eV per atom, from bcc K (space group Im-3m) and O₂ molecules.", "Magnetism: no moments.", "r²SCAN had relaxed the crystal to 18.78 Å³ per atom.", "Band gap (r²SCANh): 3.80 eV, indirect, from the zone-boundary point k = (0, 1, 0) to a point near k = (0, 0.3, 0). The least direct gap is 3.89 eV, at a point near k = (0, 0.3, 0). On this structure r²SCAN's gap is 2.95 eV, and its least direct gap is 3.01 eV. Here k is in the reciprocal axes of the conventional cell."]}, "run_times": {"this_calculation": ["r²SCAN single point, 4 runs (8 atoms): from 3 s (32 k-points) to 8 s (256 k-points) on 4 vCPUs (AMD EPYC), summing to 27 s.", "r²SCAN relaxation (8 atoms, 72 k-points, 5 steps): 8 s on 4 vCPUs (AMD EPYC).", "r²SCANh relaxation (8 atoms, 32 k-points, 4 steps): 10 s on 16 vCPUs (AMD EPYC).", "r²SCAN single point with band energies, 2 runs (8 atoms, 72 k-points): 5 s (bands at 19 k-points) and 9 s (bands at 92 k-points) on 4 vCPUs (AMD EPYC).", "r²SCANh single point with band energies (8 atoms, 64 k-points, bands at 3 k-points): 20 s on 16 vCPUs (AMD EPYC).", "Together these used 11 vCPU-minutes."]}}